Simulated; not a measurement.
{"formula": "Eu2In", "space_group": "Pnma", "property": "surface energy and work function", "of": {"face": "(1 0 0)", "terminations": ["Eu, with In at 0.27 Å beneath it as cut", "Eu, with Eu at 0.35 Å beneath it as cut"]}, "method": {"name": "r²SCAN on a slab", "program": "dft", "known_error": "In our r²SCAN tests on four faces of Fe and Ni, work functions were 0.25 to 1.0 eV too low, and Fe's mean surface energy matched measurement; other magnets' are untested."}, "notes": ["The slab was started in the crystal's magnetic order, and no other was tried at the face.", "The surface stress is rough: in our test on one face of a metal, it went from 0.8 to 1.9 N/m with the mesh and the thickness.", "The moments are sizes, for each element's outermost atoms, however deep those lie. Each is within a sphere whose radius is about 0.4 of its atom's shortest bond, so a change in that bond at the face changes the value by that alone.", "The cut breaks 16.1 Eu–In (3.36 to 3.90 Å) and 14.3 Eu–Eu (3.69 to 3.96 Å) bonds per nm², for the two new faces together.", "The slab's two sides differ, so its energy and stress are their means, and any pair of numbers is in the order of the terminations.", "The slab is bare and stoichiometric. A learned potential (PET-OMat) chose its cut and starting positions, from which r²SCAN relaxed it, with its middle held. A reconstruction may have been missed, and no other thickness was tried.", "The remaining notes are on the crystal's structure and ground state.", "r²SCAN puts Eu's filled 4f levels too high, which narrows the gap of a compound of divalent Eu or closes it, and its volume can be 5% too small.", "r²SCAN can choose the wrong magnetic order in a metal."], "caution": "The crystal's structure or ground state is in some doubt; see the notes after the results.", "values": {"mean_surface_energy_J_per_m2": 0.63, "work_function_eV": [2.75, 2.21], "mean_tensile_surface_stress_averaged_over_directions_N_per_m": 0.5, "outer_atoms_move_out_from_slab_middle_A": [{"Eu": -0.3}, {"Eu": 0.01}], "moment_within_spheres_of_topmost_atoms_μB": [{"Eu": 7.01}, {"Eu": 7.08}], "their_moment_within_spheres_in_the_crystal_μB": [{"Eu": 6.94}, {"Eu": 7.02}]}, "structure": {"cell": {"a": 7.241, "b": 5.487, "c": 10.211}, "sites": [["Eu", "4c", 0.0239, 0.25, 0.2067], ["Eu", "4c", 0.1886, 0.25, 0.577], ["In", "4c", 0.2263, 0.25, 0.9004]], "relaxed_in": "r²SCAN", "starting_structure": "a measured one from the Crystallography Open Database", "slab": {"atoms": 24, "thickness_A": 14.5, "surface_cell": {"a": 5.49, "b": 10.21, "gamma": 90.0}}}, "ground_state": {"method": "r²SCAN", "program": "dft", "energy_above_hull_meV_per_atom": 0, "magnetic_order": "antiferromagnetic"}, "notes_on_the_results": {"notes": ["Another cut of this face gives 0.7 J/m².", "The remaining notes are on the crystal's structure and ground state.", "Its volume ends 5% smaller than in the measured structure from which it began, which is beyond the usual error.", "Learned potentials relaxed some other structures of this formula and put them higher, and DFT didn't calculate them, so one may still be lower."]}, "run_times": {"this_property": ["The learned potential PET-OMat, first guess at the structure, which DFT may not use (12 atoms): 13 s on 4 vCPUs (AMD EPYC).", "The learned potential PET-OMat, screening and relaxations of candidate slabs, 4 runs (at most 96 atoms): from 31 s (1 face) to 4.8 min (14 faces) on 16 vCPUs (AMD EPYC), summing to 7.6 min.", "r²SCAN relaxation in a fixed cell, 5 runs (24 atoms, spin-polarised, cell with vacuum): from 2.2 min (35 k-points, 5 steps) to 4.6 min (28 k-points, 8 steps) on 16 vCPUs (AMD EPYC), summing to 15 min.", "r²SCAN single point, 8 runs (spin-polarised): from 89 s (12 atoms, 540 k-points) to 3.6 min (24 atoms, 50 k-points, cell with vacuum) on 16 vCPUs (AMD EPYC), summing to 20 min.", "Together these used 12 vCPU-hours.", "These runs were for 5 cuts of its faces together."]}}